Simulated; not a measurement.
{"formula": "La3CO2", "space_group": "P-3m1", "property": "electric field gradients and quadrupole couplings", "method": {"name": "r²SCAN", "program": "dft", "known_error": "In our tests on 74 crystals, 83 quadrupole couplings of various elements lay typically 10% from the measured ones, and within 25% four times in five, though small ones can be far off."}, "notes": ["The gradients are for atoms at rest. Vzz is the tensor's principal value of largest size. A coupling is the size of eQVzz/h, for the isotope's tabulated quadrupole moment Q (Stone, IAEA, INDC(NDS)-0833, 2021). A site's number counts its element's sites in the structure's order."], "caution": "Some of these results are doubtful; see the notes after them.", "values": {"sites": {"La1": {"Vzz_1e21_V_per_m2": 14.4, "asymmetry": 0.0, "Vzz_axis": "along c", "isotope": "139La", "quadrupole_coupling_size_MHz": 71.6, "highest_NQR_line_MHz": 15.3}, "La2": {"Vzz_1e21_V_per_m2": 2.78, "asymmetry": 0.0, "Vzz_axis": "along c", "isotope": "139La", "quadrupole_coupling_size_MHz": 13.8, "highest_NQR_line_MHz": 2.96}, "C": {"Vzz_1e21_V_per_m2": 0.67, "asymmetry": 0.0}, "O": {"Vzz_1e21_V_per_m2": -0.08, "asymmetry": 0.0, "isotope": "17O", "quadrupole_coupling_size_MHz": 0.051, "highest_NQR_line_MHz": 0.015}}}, "structure": {"cell": {"a": 3.767, "c": 9.116}, "sites": [["La", "1a", 0, 0, 0], ["La", "2d", "1/3", "2/3", 0.3389], ["C", "1b", 0, 0, 0.5], ["O", "2d", "1/3", "2/3", 0.8631]], "relaxed_in": "r²SCAN", "starting_structure": "a calculated one from the Open Quantum Materials Database"}, "ground_state": {"method": "r²SCAN", "program": "dft", "energy_above_hull_meV_per_atom": 37, "magnetic_order": "none"}, "notes_on_the_results": {"notes": ["At C and O, a coarser mesh of k-points may change the gradient by up to a quarter, or by 0.04 × 10²¹ V/m² where it is small.", "The remaining notes are on the crystal's structure and ground state.", "The crystal lies 37 meV per atom above another structure of this formula, one built by analogy with a form of Pr₃CO₂, in space group Fddd."]}, "run_times": {"this_property": ["r²SCAN single point with electric field gradients (6 atoms, 3,888 k-points): 15 s on 16 vCPUs (Intel Xeon).", "r²SCAN single point with electric field gradients (6 atoms, 2,023 k-points): 17 s on 4 vCPUs (AMD EPYC).", "Together these used 5.1 vCPU-minutes."]}}